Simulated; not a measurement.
{"material": "amorphous Al₇₁Na₂₉ oxide", "nominal_atomic_percent": {"Al": 32.13, "Na": 13.12, "O": 54.75}, "how_its_cells_were_made": "The learned potential PET-MAD-S 1.6 cooled 6 melts of about 100 atoms (starting temperature 3100 to 3800 K) at 69 to 84 K/ps, with its pressure corrected to DFT's, to 45% of their starting temperature, and then to 300 K in a few ps. VASP, in r²SCAN+rVV10 without spin, then relaxed each glass's atoms and volume at 0 K. Springs kept the hot anions from pairing. So fast a quench leaves more disorder than a real glass has, and the composition may really crystallise or unmix.", "cell": "Number 5 of 6. One cell's values scatter about the glass's.", "atoms_in_the_cell": {"Al": 31, "Na": 13, "O": 53}, "structure": {"method": "A learned potential's quench, last relaxed in r²SCAN+rVV10 by our DFT code.", "cubic_cell_side_angstrom": 10.575, "positions_angstrom": {"Al": [[6.58, 8.18, 0.1], [4.56, 4.22, 1.36], [7.34, 8.82, 5.55], [7.58, 7.42, 8.17], [6.61, 4.73, 3.94], [0.68, 7.86, 0.34], [3.6, 10.42, 9.32], [5.23, 6.86, 2.6], [10.42, 3.02, 6.07], [9.77, 0.37, 4.9], [2.68, 2.43, 5.95], [3.52, 7.58, 9.78], [0.56, 10.19, 2.48], [10.04, 5.34, 4.16], [5.4, 5.38, 9.03], [8.04, 0.17, 1.96], [10.27, 1.8, 0.29], [6.97, 5.19, 0.84], [6.65, 10.39, 8.12], [9.04, 1.63, 8.01], [10.57, 8.41, 5.15], [2.66, 10.46, 4.41], [4.68, 0.15, 6.31], [0.12, 7.16, 8.06], [2.65, 1.49, 0.59], [3.46, 9.15, 1.46], [5.71, 9.8, 3.36], [10.25, 4.74, 1.02], [2.47, 8.41, 6.92], [1.93, 5.44, 6.39], [4.95, 3.61, 6.35]], "Na": [[9.23, 9.74, 10.02], [1.22, 2.77, 3.06], [4.97, 6.59, 6.08], [9.67, 4.67, 8.96], [0.95, 0.25, 7.86], [8.65, 7.94, 2.65], [1.84, 3.54, 8.92], [7.46, 1.88, 5.74], [6.9, 2.31, 10.46], [7.9, 5.07, 6.57], [8.68, 2.96, 2.84], [1.85, 6.28, 2.44], [4.83, 2.03, 3.42]], "O": [[4.9, 10.54, 8.17], [6.88, 7.52, 6.61], [1.11, 5.71, 7.92], [6.5, 10.26, 6.31], [4.33, 1.93, 6.48], [0.38, 6.21, 0.56], [2.37, 9.83, 2.74], [1.27, 2.41, 6.91], [2.98, 9.94, 6.19], [6.85, 8.67, 3.93], [10.09, 1.14, 9.29], [5.74, 4.61, 7.52], [10.54, 8.92, 1.48], [5.63, 4.36, 10.46], [0.34, 3.41, 0.11], [8.55, 4.64, 0.57], [3.72, 0.05, 0.56], [0.78, 9.97, 4.54], [9.14, 3.26, 7.28], [1.01, 1.08, 1.36], [3.51, 2.83, 1.37], [0.51, 4.65, 5.46], [9.03, 9.17, 5.33], [9.07, 6.6, 7.91], [6.63, 6.82, 1.43], [4.54, 10.51, 4.47], [5.63, 6.12, 4.09], [8.71, 1.52, 1.03], [9.48, 0.69, 6.63], [2.92, 8.83, 8.61], [4.86, 8.47, 10.46], [6.71, 6.55, 9.47], [8.32, 4.95, 4.27], [7.58, 9.33, 1.02], [9.92, 2.17, 4.61], [2.45, 7.97, 0.59], [10.51, 7.03, 4.13], [6.25, 4.15, 2.25], [6.02, 3.46, 4.99], [3.85, 6.09, 9.05], [0.0, 4.55, 2.71], [2.57, 1.31, 9.39], [7.31, 8.98, 8.97], [9.42, 0.05, 3.11], [0.21, 8.32, 9.33], [2.52, 1.65, 4.42], [3.23, 4.17, 6.1], [6.53, 0.65, 2.73], [2.82, 6.94, 6.06], [4.69, 8.55, 2.55], [7.39, 1.31, 8.49], [4.01, 5.78, 1.87], [0.7, 8.28, 6.76]]}}, "density": {"method": "The volume that VASP's r²SCAN+rVV10 gave after the learned potential's quench.", "known_error": "It was 4% from the measured density (root mean square) in 45 oxide glasses and dense films.", "g_per_cm3": 2.78}, "thermal_conductivity": {"method": "Calculated by the harmonic theory of Allen and Feldman, in r²SCAN+rVV10 without spin, by our plane-wave PAW DFT code. That relaxed the cell's atoms again at its volume, to 0.003 eV/Å, and found its force constants by perturbation theory, at 500 eV and Γ. They were interpolated to 4×4×4 wavevectors, with the long-ranged forces of the Born charges. A mode's diffusivity sums its couplings to the others by the heat flux, and we gave that sum's delta function a Gaussian's standard deviation of 1.3 meV, which is four spacings of the lower half of the modes. The modes have Bose–Einstein statistics, and the structure is frozen at every temperature. Anharmonicity, the long free paths of sound waves, any electrons' heat and a film's interfaces are left out.", "known_error": "It usually reads low, and it failed its check on films. For about 55 bulk oxide glasses at room temperature, it gave a median 0.8 of the measured value, and 0.65 to 1.1 for eight in ten. About a quarter of those were measured as diffusivities, which we multiplied by our own heat capacities. For 19 oxide and nitride films the median was 0.8 too, but that range was 0.5 to 1.6, and it predicted the changes between one laboratory's films no better than assuming none. In–Zn and In–Ga–Zn oxides read 0.45 to 0.75, and no oxide of Hf or Zr could be checked. Other temperatures are nearly unchecked, and the cold values can be much lower still, as Si₃N₄'s was at 100 K.", "at_300_k_w_per_m_k": 1.22, "along_x_y_and_z_at_300_k_w_per_m_k": [1.25, 1.22, 1.19], "by_temperature_w_per_m_k": {"100 K": 0.561, "150 K": 0.82, "200 K": 1.0, "250 K": 1.13, "300 K": 1.22, "400 K": 1.34, "500 K": 1.41, "600 K": 1.45}}, "dielectric_response": {"method": "Perturbation theory in r²SCAN+rVV10 by our DFT code, on a shifted 2×2×2 mesh, with the ions' part from the harmonic modes at Γ. One soft mode can dominate that part in a cell.", "known_error": "These weren't themselves checked against measurements. In 356 oxide cells both constants were a median 2% above those of a method in VASP, whose static constant erred by about 25% against measured oxides. That one was 1.6 to 1.8 times too high for five of nine films with much La or Zr, and only 0.4 to 0.6 of the four highest measured constants, those of Nb₂O₅, SrTa₂O₆, LaLuO₃ and a bismuth borate.", "electronic_dielectric_constant": 2.56, "static_dielectric_constant": 7.92, "mean_born_charges_e": {"Al": 2.54, "Na": 1.08, "O": -1.75}}, "run_times": ["r²SCAN+rVV10 relaxation, perturbation theory with a field and Allen–Feldman sums in our DFT code (97 atoms): 321 s on 16 vCPUs (AMD EPYC)."]}